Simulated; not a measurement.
{"formula": "YCu3", "space_group": "Pmmn", "property": "relaxed structure and formation energy", "method": {"name": "r²SCAN", "program": "dft", "known_error": "On alloys and other crystals with few anions or none in our tests, it missed measured formation enthalpies by 0.05 eV per atom and volumes by 1.5% on average. Its competing phases and elements may have used any of our builds. Put on one zero, their energies agreed within 0.13 meV per atom in nine of ten, but about one magnetic run in fifty ended in another state."}, "notes": ["A learned potential took the relaxation's first steps, and DFT finished it. No distortion of lower symmetry was looked for, except any that an order of spins or orbitals brings, so the crystal may be unstable against one.", "The hull is built from a list of measured and predicted phases of these elements, in the same method. Most of those were relaxed by a learned potential and then loosely by DFT, which in a few left the potential's cell as it was.", "In our tests the cohesive energies of 22 transition metals missed by 0.4 eV per atom on average, and a compound carries its elements' errors in proportion.", "The states at the Fermi level are averaged over about 0.1 eV.", "A label such as Cu1 counts that element's sites, in the structure's order.", "The formation energy is relative to hcp Y (ferromagnetic in r²SCAN, unlike the real metal; the moments lower that metal by about 40 meV per Y atom) and fcc Cu."], "caution": "Some of these results are doubtful; see the notes after them.", "values": {"formation_energy_eV_per_atom": -0.17, "energy_above_hull_meV_per_atom": 49, "cohesive_energy_eV_per_atom": 4.12, "band_gap_eV": 0.0, "states_at_fermi_level_per_eV_per_atom": 0.61, "unenhanced_sommerfeld_coefficient_mJ_per_K2_per_mol_of_atoms": 1.44, "density_g_per_cm3": 7.03, "volume_Å3_per_atom": 16.5, "magnetic_order": "none", "dimensions_of_bonding": 3, "is_polar": false, "nearest_neighbours_Å": {"Cu–Cu": 2.48, "Y–Cu": 2.95}, "neighbours": {"Y": "12 Cu at 2.95 to 3.07 Å", "Cu1": "6 Cu at 2.48 Å and 4 Y (2 at 3.02 and 2 at 3.07 Å)", "Cu2": "6 Cu (3 at 2.48 and 3 at 2.51 Å) and 4 Y (1 at 2.95, 1 at 3.00 and 2 at 3.01 Å)"}, "shortest_distances_of_other_pairs_Å": {"Y–Y": 3.82}, "lowest_mixture_of_other_formulas": [{"formula": "YCu2", "space_group": "Imma", "share_of_atoms": 0.5, "formation_energy_eV_per_atom": -0.244, "structure_is_from": "the Materials Project"}, {"formula": "YCu5", "space_group": "P6/mmm", "share_of_atoms": 0.5, "formation_energy_eV_per_atom": -0.194, "structure_is_from": "the Materials Project"}], "energy_above_that_mixture_meV_per_atom": 49}, "structure": {"origin_choice": 2, "cell": {"a": 4.167, "b": 5.867, "c": 5.401}, "sites": [["Y", "2a", 0.25, 0.25, 0.1186], ["Cu", "2b", 0.25, 0.75, 0.286], ["Cu", "4e", 0.25, 0.0357, 0.6238]], "relaxed_in": "r²SCAN", "before_relaxation": {"source": "a calculated one from the Alexandria database", "space_group": "Pmmn", "origin_choice": 2, "cell": {"a": 4.244, "b": 5.837, "c": 5.446}, "sites": [["Y", "2a", 0.25, 0.25, 0.1203], ["Cu", "2b", 0.25, 0.75, 0.277], ["Cu", "4e", 0.25, 0.0319, 0.6267]]}}, "notes_on_the_results": {"notes": ["Learned potentials relaxed some other structures of this formula and put them higher, and DFT didn't calculate them, so one may still be lower. The nearest is in space group P6_3/mmc, and is estimated to lie about 25 meV per atom higher.", "The relaxed crystal is itself among the listed phases, one built by analogy with a form of YAu₃.", "No lower state came from starting with parallel or opposed spins."]}, "run_times": {"relaxation_and_ground_state": ["The learned potential PET-MAD, first guess at the structure, which DFT may not use (8 atoms): 12 s on 4 vCPUs (Intel Xeon).", "r²SCAN single point, 9 runs (8 atoms): from 11 s (250 k-points, light settings) to 33 s (240 k-points, spin-polarised, light settings) on 4 vCPUs (Intel Xeon), summing to 3.1 min.", "r²SCAN single point, 4 runs (16 atoms, spin-polarised, light settings): from 7 s (120 k-points) to 25 s (5×5×5 k-mesh) on 16 vCPUs, summing to 72 s.", "r²SCAN relaxation (8 atoms, 280 k-points, 6 steps): 12 s on 16 vCPUs (AMD EPYC).", "r²SCAN single point with band energies (8 atoms, 350 k-points, bands at 300 k-points): 15 s on 16 vCPUs (Intel Xeon).", "Together these used 40 vCPU-minutes."]}}